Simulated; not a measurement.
{"formula": "Ti4AuGeC2", "space_group": "P-6m2", "property": "orbital make-up of the electronic states", "method": {"name": "r²SCAN, with Löwdin's projections of the states", "program": "our DFT code", "known_error": "In our tests on 61 crystals, our DFT code and VASP agreed within 0.05 eV on a centre and 1 point on a share nine times in ten, but another choice of orbitals often changes a share by 10 to 60% of itself, and typically moves a centre by 0.1 eV, or by 0.3 for an early metal's d and 0.7 for a metal's p."}, "notes": ["Our DFT code projects the states on free atoms' orbitals, made orthogonal by Löwdin's method, and our own script averages over energy, so counts and shares are approximate.", "A shell's centre is the mean energy of the middle 80% of its filled states, over all its element's atoms, and its marks are the means around their 10% and 90% points. Its count includes its share of the bonds, so a formally empty shell has one too.", "Energies are from the Fermi level, and states are counted down to −12 eV, or −17 for Ti 3d, Ge 4s, Ge 4p and C 2p. A shell may have gaps between its marks, so its centre is a mean and needn't be a level. Weight in a distant band can pull a mark far out, and the centre too.", "Densities of states are of both spins, and are converged to about 5%, except beside narrow peaks and in dips. Those at the Fermi level are averaged over about 0.1 eV, so beside a steep edge they take in its tail.", "The rest of the states lies in shells that aren't named, such as most elements' outer s, or in no orbital, as between the atoms. Most metals' empty p shells aren't projected on, so their neighbours' counts and shares take in part of that weight.", "These states are calculated without spin–orbit coupling, which would split Au 5d."], "values": {"filled_shells": {"Ti 3d": {"electrons_per_atom": 2.8, "centre_eV": -2.47, "lower_mark_eV": null, "upper_mark_eV": -0.3}, "Au 5d": {"electrons_per_atom": 9.6, "centre_eV": -4.73, "lower_mark_eV": -5.8, "upper_mark_eV": -3.2}, "Ge 4s": {"electrons_per_atom": 1.5, "centre_eV": -8.68, "lower_mark_eV": -11.0, "upper_mark_eV": -4.6}, "Ge 4p": {"electrons_per_atom": 2.9, "centre_eV": -3.17, "lower_mark_eV": null, "upper_mark_eV": -1.4}, "C 2p": {"electrons_per_atom": 3.4, "centre_eV": -3.5, "lower_mark_eV": -5.0, "upper_mark_eV": -2.5}}, "states_at_the_fermi_level_per_eV_per_atom": 0.59, "mean_states_per_eV_per_atom_in_ranges_from_the_fermi_level": {"−1.5 to 0 eV": 0.48, "−0.3 to 0 eV": 0.68, "0 to 0.3 eV": 0.41, "0 to 1.5 eV": 0.56}, "shares_at_the_fermi_level_percent": {"Ti 3d": 76, "C 2p": 3, "Ge 4p": 3, "Au 5d": 2, "the rest": 15}, "states_at_the_fermi_level_per_eV_per_atom_of_its_element": {"Ti 3d": 0.9, "Au 5d": 0.082, "Ge 4s": 0.013, "Ge 4p": 0.15, "C 2p": 0.081}}, "structure": {"cell": {"a": 3.074, "c": 13.271}, "sites": [["Ti", "2g", 0, 0, 0.343], ["Ti", "2h", "1/3", "2/3", 0.1686], ["Au", "1a", 0, 0, 0], ["Ge", "1d", "1/3", "2/3", 0.5], ["C", "2i", "2/3", "1/3", 0.2554]], "relaxed_in": "r²SCAN", "starting_structure": "a calculated one from the Open Quantum Materials Database"}, "ground_state": {"method": "r²SCAN", "program": "our DFT code", "energy_above_hull_meV_per_atom": 34, "magnetic_order": "none"}, "notes_on_the_results": {"notes": ["Part of Ti 3d lies far down, among the s bands, which pull its lower mark down to −6.8 eV, so that isn't given as a value.", "Part of Ge 4p lies far down, among the s bands, which pull its lower mark down to −7.4 eV, so that isn't given as a value.", "Within 1.5 eV of the Fermi level the density of states, per eV and atom and averaged over about 0.1 eV, is highest (0.81) at +0.90 eV. Within 1.5 eV of the Fermi level it is lowest (0.21) at the lower end of that range."]}, "run_times": {"this_property": ["Our DFT code, r²SCAN single point with density of states (8 atoms, 507 k-points, 3,125-point k-mesh for the density of states): 39 s on 4 vCPUs (AMD EPYC)."]}}